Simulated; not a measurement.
{"formula": "LaHfTaO6", "space_group": "P-31c", "property": "orbital make-up of the electronic states", "method": {"name": "r²SCAN, with Löwdin's projections of the states", "program": "our DFT code", "known_error": "In our tests on 61 crystals, our DFT code and VASP agreed within 0.05 eV on a centre and 1 point on a share nine times in ten, but another choice of orbitals often changes a share by 10 to 60% of itself, and typically moves a centre by 0.1 eV, or by 0.3 for an early metal's d and 0.7 for a metal's p."}, "notes": ["Our DFT code projects the states on free atoms' orbitals, made orthogonal by Löwdin's method, and our own script averages over energy, so counts and shares are approximate.", "A shell's centre is the mean energy of the middle 80% of its filled states, over all its element's atoms, and its marks are the means around their 10% and 90% points. Its count includes its share of the bonds, so a formally empty shell has one too.", "What a shell has below the lowest energy that is counted, as in the 2s bands of N, O and F, is left out, so its count can be short.", "Energies are from the valence-band top, and states are counted down to −12 eV. A shell may have gaps between its marks, so its centre is a mean and needn't be a level. Weight in a distant band can pull a mark far out, and the centre too.", "The shares of the highest filled and the lowest empty state are means over any states that are degenerate with them. Those within 0.3 eV can differ, since a flatter band nearby can outweigh that state.", "The rest of the states lies in shells that aren't named, such as most elements' outer s, or in no orbital, as between the atoms. Most metals' empty p shells aren't projected on, so their neighbours' counts and shares take in part of that weight.", "The d shell of La is wide enough to take in part of the neighbours' states, so its weight in the filled states can be too high.", "The f shell of La is empty in the free atom, so its count is mixed in from other states, and its weight in the filled states depends much on the projection.", "r²SCAN puts the empty f levels of La too low, so their share of the lowest empty states can be too high.", "These states are calculated without spin–orbit coupling, which would split Hf 5d and Ta 5d.", "The remaining notes are on the crystal's structure and ground state.", "In a wide-gap oxide of Ti, V, Nb, Ta, Mo or W, the gap in r²SCAN is typically 0 to 15% below the measured edge of absorption, by our tests."], "structure": {"cell": {"a": 5.393, "c": 10.236}, "sites": [["La", "2b", 0, 0, 0], ["Hf", "2c", "1/3", "2/3", 0.25], ["Ta", "2d", "2/3", "1/3", 0.25], ["O", "12i", 0.0122, 0.3745, 0.6424]], "relaxed_in": "r²SCAN", "starting_structure": "a calculated one from the Alexandria database"}, "values": {"filled_shells": {"La 5d": {"electrons_per_atom": 1.0, "centre_eV": -2.49, "lower_mark_eV": -3.8, "upper_mark_eV": -0.7}, "La 4f": {"electrons_per_atom": 0.2, "centre_eV": -1.41, "lower_mark_eV": -3.2, "upper_mark_eV": -0.4}, "Hf 5d": {"electrons_per_atom": 1.7, "centre_eV": -2.84, "lower_mark_eV": -3.9, "upper_mark_eV": -1.2}, "Ta 5d": {"electrons_per_atom": 2.3, "centre_eV": -3.35, "lower_mark_eV": -3.9, "upper_mark_eV": -1.8}, "O 2p": {"electrons_per_atom": 4.9, "centre_eV": -1.82, "lower_mark_eV": -3.7, "upper_mark_eV": -0.4}}, "shares_within_0.3_eV_of_the_valence_band_top_percent": {"O 2p": 95, "La 5d": 1, "La 4f": 1, "Hf 5d": 1, "the rest": 3}, "shares_within_0.3_eV_of_the_conduction_band_bottom_percent": {"Ta 5d": 50, "La 4f": 15, "O 2p": 14, "Hf 5d": 10, "La 5d": 8, "the rest": 4}, "shares_of_the_highest_filled_state_percent": {"O 2p": 96, "La 4f": 1, "the rest": 3}, "shares_of_the_lowest_empty_state_percent": {"Ta 5d": 47, "La 4f": 18, "O 2p": 15, "Hf 5d": 12, "La 5d": 3, "the rest": 5}}, "ground_state": {"method": "r²SCAN", "program": "our DFT code", "energy_above_hull_meV_per_atom": 49, "magnetic_order": "none"}, "run_times": {"this_property": ["Our DFT code, r²SCAN single point with density of states (18 atoms, 108 k-points, 864-point k-mesh for the density of states): 23 s on 16 vCPUs (AMD EPYC)."]}}